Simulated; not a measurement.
{"formula": "TaCrB", "space_group": "Pnma", "property": "relaxed structure and formation energy", "method": {"name": "r²SCAN", "program": "dft", "known_error": "On alloys and other crystals with few anions or none in our tests, it missed measured formation enthalpies by 0.05 eV per atom and volumes by 1.5% on average. Its competing phases and elements may have used any of our builds. Put on one zero, their energies agreed within 0.13 meV per atom in nine of ten, but about one magnetic run in fifty ended in another state."}, "notes": ["A learned potential took the relaxation's first steps, and DFT finished it. No distortion of lower symmetry was looked for, except any that an order of spins or orbitals brings, so the crystal may be unstable against one.", "The values with spin–orbit coupling rest on a further run, with no atom moved. All the others leave it out.", "The hull is built from a list of measured and predicted phases of these elements, in the same method. Most of those were relaxed by a learned potential and then loosely by DFT, which in a few left the potential's cell as it was.", "In our tests the cohesive energies of 22 transition metals missed by 0.4 eV per atom on average, and a compound carries its elements' errors in proportion.", "The states at the Fermi level are averaged over about 0.1 eV.", "The formation energy is relative to bcc Ta, antiferromagnetic bcc Cr and α-rhombohedral B.", "Our list of phases has no other structure of this formula, so none was compared.", "r²SCAN puts the magnetic metals Cr, Fe and Co too low in energy beside many of their compounds, so one that has been made can seem unstable, most of all where that element is among its competing phases. In our tests, the formation energies of CoSb, Co₂P, Zr₂Co, HfCo₂, FeGe, FeSi and Cr₃Si lay about 0.1 to 0.2 eV per atom above measured ones, but those of Pt's alloys with Cr or Fe (CrPt₃, FePt, FePt₃ and Fe₃Pt) lay about as far below."], "values": {"formation_energy_eV_per_atom": -0.536, "energy_above_hull_meV_per_atom": 71, "cohesive_energy_eV_per_atom": 6.41, "band_gap_eV": 0.0, "states_at_fermi_level_per_eV_per_atom": 0.36, "unenhanced_sommerfeld_coefficient_mJ_per_K2_per_mol_of_atoms": 0.86, "density_g_per_cm3": 11.9, "volume_Å3_per_atom": 11.33, "magnetic_order": "none", "formation_energy_with_spin_orbit_eV_per_atom": -0.538, "band_gap_with_spin_orbit_eV": 0.0, "states_at_fermi_level_with_spin_orbit_per_eV_per_atom": 0.36, "dimensions_of_bonding": 3, "is_polar": false, "nearest_neighbours_Å": {"Cr–B": 2.2, "Ta–B": 2.39}, "neighbours": {"Ta": "5 B (2 at 2.39, 2 at 2.41 and 1 at 2.61 Å), 6 Cr at 2.65 to 2.93 Å and 6 Ta (2 at 2.97, 2 at 3.13 and 2 at 3.21 Å)", "Cr": "4 B (2 at 2.20, 1 at 2.31 and 1 at 2.35 Å), 2 Cr at 2.38 Å and 6 Ta at 2.65 to 2.93 Å [CrB₄ tetrahedron, angles 91 to 121°]", "B": "4 Cr (2 at 2.20, 1 at 2.31 and 1 at 2.35 Å) and 5 Ta (2 at 2.39, 2 at 2.41 and 1 at 2.61 Å)"}, "lowest_mixture_of_other_formulas": [{"formula": "Ta2CrB2", "space_group": "P4/mbm", "share_of_atoms": 0.833, "formation_energy_eV_per_atom": -0.728, "structure_is_from": "the Materials Project"}, {"formula": "Cr", "share_of_atoms": 0.167}], "energy_above_that_mixture_meV_per_atom": 71}, "structure": {"cell": {"a": 6.001, "b": 3.127, "c": 7.249}, "sites": [["Ta", "4c", 0.0375, 0.25, 0.1712], ["Cr", "4c", 0.1335, 0.25, 0.5561], ["B", "4c", 0.2615, 0.25, 0.8621]], "relaxed_in": "r²SCAN", "before_relaxation": {"source": "a guess, made by putting other elements into a known structure and scaling its cell", "space_group": "Pnma", "cell": {"a": 5.976, "b": 3.125, "c": 7.232}, "sites": [["Ta", "4c", 0.0354, 0.25, 0.1713], ["Cr", "4c", 0.1315, 0.25, 0.5555], ["B", "4c", 0.2632, 0.25, 0.8617]]}}, "notes_on_the_results": {"notes": ["No lower state came from starting with parallel or opposed spins."]}, "run_times": {"relaxation_and_ground_state": ["The learned potential PET-OMat, first guess at the structure, which DFT may not use (12 atoms): 10 s on 4 vCPUs (AMD EPYC).", "r²SCAN single point, 9 runs (12 atoms): from 9 s (320 k-points, light settings) to 40 s (320 k-points, spin-polarised, light settings) on 4 vCPUs (AMD EPYC), summing to 3.6 min.", "r²SCAN single point, 12 runs (spin-polarised, light settings): from 9 s (12 atoms, 320 k-points) to 27 s (24 atoms, 192 k-points) on 16 vCPUs (AMD EPYC), summing to 3.5 min.", "r²SCAN relaxation, 3 runs (12 atoms): from 8 s (280 k-points, 5 steps) to 32 s (240 k-points, spin-polarised, 8 steps) on 16 vCPUs (AMD EPYC), summing to 70 s.", "r²SCAN single point with band energies (12 atoms, 320 k-points, bands at 300 k-points): 11 s on 16 vCPUs (AMD EPYC).", "r²SCAN single point with density of states (12 atoms, 162 k-points, 1,296-point k-mesh for the density of states): 10 s on 16 vCPUs (AMD EPYC).", "r²SCAN+SOC single point with density of states (12 atoms, 162 k-points, 1,296-point k-mesh for the density of states): 32 s on 16 vCPUs (AMD EPYC).", "Together these used 1.7 vCPU-hours."]}}